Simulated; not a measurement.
{"title": "N in place of C, by its depth in H-covered diamond(110)", "sort": "surface segregation", "process": "epitaxy on diamond from the vapour, or its doping, pretreatment or contamination", "equation": "N (deep) + C (shallow) → N (shallow) + C (deep)", "surface": "H-covered diamond(110): unreconstructed. Each dangling bond bears H.", "series": [{"series": "surface segregation, as the crystal changes (dopant: N; face: (110); cover: H)", "what_changes": "the crystal", "here": "diamond"}, {"series": "surface segregation, as the face changes (dopant: N; crystal: diamond; cover: H)", "what_changes": "the face", "here": "(110)"}, {"series": "surface segregation, as the dopant changes (crystal: diamond; face: (110); cover: H)", "what_changes": "the dopant", "here": "N"}], "method": {"slab": "The slab has 8 atomic layers, and was built at the bulk's r²SCAN+rVV10 lattice constants. Its lowest layer is held, as is the underside's ending of H. The top's reconstruction and cover were chosen, and weren't tested against others. The dopant was relaxed from the lattice's sites, and from those with four neighbours in the lattice also with one bond stretched. No other form, such as an interstitial, was searched for. For this record DFT relaxed all but the 48 held atoms of the slab's 240 (C₁₉₁H₄₈N), in a periodic cell of 10.06 by 10.67 Å at 90° (1.07 nm²) that is 22.5 Å high.", "dft": "Plane-wave PAW DFT in our DFT code, with a cutoff of 510 eV (around which the plane waves fade out), a 2×2 mesh of k-points shifted from Γ by 0.5 and 0.5 of a step, Gaussian smearing of 0.02 eV and a dipole correction. Each gas is one molecule in a box, at the same cutoff. Structures were converged on r²SCAN+rVV10's own forces, to 0.03 eV/Å unless a doubt says otherwise, by our optimiser, in which a learned potential only chooses the next point. Each energy is then a single point with a search for lower electronic states, magnetic ones included. The values in HSE06-D3(BJ), rev-vdW-DF2, RPBE and ωB97M-V are such single points on r²SCAN+rVV10's structures, and not those methods' own minima or saddles. RPBE has no dispersion term, so can put a state that dispersion binds, as it does a large adsorbed molecule, far too high.", "search": "Each slab was relaxed by DFT from the built lattice, with no search for rebuilt forms, so a lower form may exist.", "warnings": "The optimiser's points go through the program's interface for dynamics, which can warn of a trajectory's energy whenever the search jumps to an unrelated structure. A real change of electronic state at a given structure shows against its single point, and is then listed as a doubt."}, "known_errors": ["This sort of step missed our check against measurements. Against 6 measured segregation enthalpies on Si(001) and Ge(001), r²SCAN+rVV10 was off by 0.29 eV on average (53% of their mean size), and too low in 4. On the same structures the error was 0.30 eV (53%) in HSE06-D3(BJ), 0.26 eV (47%) in rev-vdW-DF2, 0.28 eV (51%) in RPBE. Of 9 differences over 0.3 eV between those cases, r²SCAN+rVV10 had the right sign in 8, and was off by 0.39 eV (72%) on average. The references are all one laboratory's, from growth that may not have reached equilibrium, and no compound was checked.", "On our structures, mostly of non-metals, VASP's single points repeated 133 of r²SCAN+rVV10's barriers to 0.008 eV on average (1% of their mean size), and 159 reaction energies to 0.012 eV (1%). A finer k-mesh moved such values by under 0.01 eV on average (under 1%), and by 0.17 eV at most.", "Segregation energies can depend more on the k-mesh than that average, where the dopant gives a carrier. A dopant can also give its carrier to the surface's own states, and its energy then needn't have levelled off by the deep reference's layer.", "Energies are electronic ones, extrapolated to no smearing, with no zero-point, thermal or entropy terms and no spin–orbit coupling. They hold for this slab and coverage, and the slab's size wasn't varied for this case."], "doubts": ["Some of these results are doubtful; see the notes after them."], "values": [{"quantity": "segregation energy to the top atomic layer"}, {"quantity": "segregation energy to the second atomic layer"}, {"quantity": "segregation energy to the third atomic layer"}, {"quantity": "segregation energy to the fourth atomic layer"}, {"quantity": "segregation energy to the top atomic layer, with that site's H gone to the gas as ½ H₂"}], "notes": ["HSE06-D3(BJ)'s values are less sure, since the program warned of the state “N in the top atomic layer”, the state “N in the second atomic layer”, the state “N in the third atomic layer”, the state “N in the fourth atomic layer” and the state “N in the fifth atomic layer” (density in vacuum, gap may close).", "In HSE06-D3(BJ) the total moment of the state “N in the third atomic layer” doesn't fit the number of electrons, since levels are partly filled over the k-points. A state with a gap may lie lower in that method.", "rev-vdW-DF2's values are less sure, since the program warned of the state “N in the top atomic layer”, the state “N in the second atomic layer”, the state “N in the third atomic layer”, the state “N in the fourth atomic layer” and the state “N in the fifth atomic layer” (density in vacuum).", "RPBE's values are less sure, since the program warned of the state “N in the top atomic layer”, the state “N in the second atomic layer”, the state “N in the third atomic layer”, the state “N in the fourth atomic layer” and the state “N in the fifth atomic layer” (density in vacuum)."], "states": {"about": "All of these are r²SCAN+rVV10's, unless a key names another method. An atom's number is its place in the cell, and a bonded neighbour is any atom within about 1.3 times the sum of the covalent radii, which at a saddle can be a mere contact. Atoms' moments are Hirshfeld's. A slab's gap and edges are those of the whole thin slab at its k-points, surface states and underside included, so they aren't the material's own. Those points omit Γ, so they can overstate even the slab's gap, and serve only to compare states. Where a molecule has no bound empty level, its LUMO is a state of its box. The dipole is the whole cell's, and is positive where its positive end is on top.", "each": [{"state": "N in the top atomic layer", "formula": "C₁₉₁H₄₈N", "forms_relaxed_by_dft": 1, "bonded_neighbours_Å": {"N11": "H239 1.06, C35 1.52, C7 1.52, C6 1.52"}, "bader_charges_e": {"N11": -1.0}, "moments_muB": {"cell": 1.0, "H239": 0.12}, "gap_eV": {"r²SCAN+rVV10": 0.06, "HSE06-D3(BJ)": 0.05}, "dipole_e_Å": -0.79, "positions_Å": "C6 3.78 2.69 15.63; C7 6.28 2.69 15.63; N11 5.03 3.54 15.59; C35 5.03 4.46 14.38; H239 5.03 4.08 16.50"}, {"state": "N in the second atomic layer", "formula": "C₁₉₁H₄₈N", "forms_relaxed_by_dft": 2, "bonded_neighbours_Å": {"N35": "C11 1.52, C59 1.55, C39 1.55, C38 1.55"}, "bader_charges_e": {"N35": -0.92}, "moments_muB": {"cell": 1.0}, "gap_eV": {"r²SCAN+rVV10": 0.08, "HSE06-D3(BJ)": 0.04}, "dipole_e_Å": -0.44, "positions_Å": "C11 5.03 3.55 15.63; N35 5.03 4.45 14.40; C38 3.76 5.34 14.41; C39 6.30 5.34 14.41; C59 5.03 3.55 13.14"}, {"state": "N in the third atomic layer", "formula": "C₁₉₁H₄₈N", "forms_relaxed_by_dft": 2, "bonded_neighbours_Å": {"N59": "C83 1.55, C54 1.56, C55 1.56, C35 1.56"}, "bader_charges_e": {"N59": -0.9}, "moments_muB": {"cell": 1.0}, "gap_eV": {"r²SCAN+rVV10": 0.07, "HSE06-D3(BJ)": 0.01}, "dipole_e_Å": -0.28, "positions_Å": "C35 5.03 4.46 14.43; C54 3.76 2.66 13.16; C55 6.30 2.66 13.16; N59 5.03 3.56 13.15; C83 5.03 4.46 11.89"}, {"state": "N in the fourth atomic layer", "formula": "C₁₉₁H₄₈N", "forms_relaxed_by_dft": 2, "bonded_neighbours_Å": {"N83": "C59 1.56, C107 1.56, C86 1.56, C87 1.56"}, "bader_charges_e": {"N83": -0.9}, "moments_muB": {"cell": 1.0}, "gap_eV": {"r²SCAN+rVV10": 0.07, "HSE06-D3(BJ)": 0.07}, "dipole_e_Å": -0.12, "positions_Å": "C59 5.03 3.55 13.17; N83 5.03 4.45 11.90; C86 3.76 5.35 11.90; C87 6.30 5.35 11.90; C107 5.03 3.55 10.63"}, {"state": "N in the fifth atomic layer", "formula": "C₁₉₁H₄₈N", "forms_relaxed_by_dft": 2, "bonded_neighbours_Å": {"N107": "C83 1.56, C102 1.56, C103 1.56, C131 1.56"}, "bader_charges_e": {"N107": -0.9}, "moments_muB": {"cell": 1.0}, "gap_eV": {"r²SCAN+rVV10": 0.07, "HSE06-D3(BJ)": 0.07}, "dipole_e_Å": 0.04, "positions_Å": "C83 5.03 4.46 11.91; C102 3.76 2.66 10.64; C103 6.30 2.66 10.64; N107 5.03 3.56 10.64; C131 5.03 4.46 9.37"}, {"state": "N in the top atomic layer, without that site's H", "formula": "C₁₉₁H₄₇N", "forms_relaxed_by_dft": 1, "bonded_neighbours_Å": {"N11": "C35 1.48, C6 1.48, C7 1.48"}, "bader_charges_e": {"N11": -1.0}, "gap_eV": {"r²SCAN+rVV10": 2.99, "HSE06-D3(BJ)": 3.43}, "band_edges_from_the_vacuum_eV": {"r²SCAN+rVV10": {"highest_filled": -3.6, "lowest_empty": -0.61}, "HSE06-D3(BJ)": {"highest_filled": -4.07, "lowest_empty": -0.65}}, "dipole_e_Å": -0.09, "positions_Å": "C6 3.82 2.72 15.63; C7 6.24 2.72 15.63; N11 5.03 3.58 15.60; C35 5.03 4.44 14.40"}, {"state": "H₂ in the gas", "formula": "H₂", "bonded_neighbours_Å": {"H1": "H2 0.74"}, "bader_charges_e": {"H1": 0.0}, "homo_lumo_gap_eV": {"r²SCAN+rVV10": 10.91, "HSE06-D3(BJ)": 11.48}}]}, "notes_on_the_results": {"doubts": ["In at least one state a carrier lies partly on the slab's held underside, so the energies may differ from a thick crystal's.", "The program warned of the electronic state or energy of the state “N in the top atomic layer” (density in vacuum).", "The program warned of the electronic state or energy of the state “N in the second atomic layer” (density in vacuum).", "The program warned of the electronic state or energy of the state “N in the third atomic layer” (density in vacuum).", "The program warned of the electronic state or energy of the state “N in the fourth atomic layer” (density in vacuum).", "The program warned of the electronic state or energy of the state “N in the fifth atomic layer” (density in vacuum)."]}, "run_times": ["r²SCAN+rVV10 relaxation in our DFT code, with the learned potential PET-MAD choosing the steps, 10 runs (239 to 240 atoms): 133 to 1,230 s each on 16 vCPUs (AMD EPYC, Intel Xeon).", "r²SCAN+rVV10 single point in our DFT code, with a search for lower electronic states, 10 runs (239 to 240 atoms): 92 to 1,140 s each on 16 vCPUs (AMD EPYC, AMD EPYC 9755, Intel Xeon, Intel Xeon 6975P-C).", "r²SCAN+rVV10 relaxation of a molecule in our DFT code, with the learned potential PET-MAD choosing the steps (2 atoms): 15 s on 8 vCPUs (AMD EPYC).", "r²SCAN+rVV10 single point of a molecule in our DFT code, with a search for lower electronic states (2 atoms): 18 s on 8 vCPUs (AMD EPYC).", "rev-vdW-DF2 single point in our DFT code, with a search for lower electronic states, 6 runs (239 to 240 atoms): 215 to 588 s each on 16 vCPUs (AMD EPYC, AMD EPYC 9755, Intel Xeon, Intel Xeon 6975P-C).", "RPBE single point in our DFT code, with a search for lower electronic states, 6 runs (239 to 240 atoms): 71 to 678 s each on 16 vCPUs (AMD EPYC, AMD EPYC 9755, Intel Xeon, Intel Xeon 6975P-C).", "HSE06-D3(BJ) single point in our DFT code, with a search for lower electronic states, 6 runs (239 to 240 atoms): 29 to 52 s each on one H100.", "ωB97M-V single point in our DFT code, with a search for lower electronic states (239 atoms): 43 s on one H100.", "rev-vdW-DF2 single point of a molecule in our DFT code, with a search for lower electronic states (2 atoms): 9 s on 8 vCPUs (AMD EPYC).", "RPBE single point of a molecule in our DFT code, with a search for lower electronic states (2 atoms): 6 s on 8 vCPUs (AMD EPYC).", "HSE06-D3(BJ) single point of a molecule in our DFT code, with a search for lower electronic states (2 atoms): 9 s on 8 vCPUs (AMD EPYC).", "ωB97M-V single point of a molecule in our DFT code, with a search for lower electronic states (2 atoms): 22 s on 8 vCPUs (AMD EPYC)."]}